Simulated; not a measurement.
{"formula": "Zn5Ga6Al", "space_group": "C2/m", "property": "Bader charges", "method": {"name": "r²SCAN, with Bader's analysis of the density", "program": "our DFT code", "known_error": "In our tests on over 100 crystals, our DFT code's and VASP's mean charges of an element differed by 0.01 e in the median, and by about 0.3 e at most, in perchlorates, where our DFT code's match a calculation with all the electrons."}, "notes": ["A Bader charge is not an oxidation state: in a salt it's usually smaller, and in an alloy it also counts how the atoms share the space.", "Our own script averages the atoms' charges, and gives any maximum of the density on a bond between two like atoms of a non-metal or metalloid to those atoms.", "Electrons between the atoms, as in an electride, count as an atom's unless the density has a maximum there."], "structure": {"cell": {"a": 8.149, "b": 9.202, "c": 5.364, "beta": 102.63}, "sites": [["Zn", "2a", 0, 0, 0], ["Zn", "4g", 0, 0.3412, 0], ["Zn", "4h", 0, 0.1734, 0.5], ["Ga", "4i", 0.243, 0, 0.7431], ["Ga", "8j", 0.2458, 0.1691, 0.2424], ["Al", "2d", 0, 0.5, 0.5]], "relaxed_in": "r²SCAN", "starting_structure": "a calculated one from the Alexandria database"}, "values": {"mean_charges_e": {"Zn": 0.05, "Ga": -0.2, "Al": 0.96}, "mean_basin_volumes_Å3": {"Zn": 15.3, "Ga": 17.9, "Al": 12.4}}, "ground_state": {"method": "r²SCAN", "program": "our DFT code", "energy_above_hull_meV_per_atom": 86, "magnetic_order": "none"}, "run_times": {"this_property": ["Our DFT code, r²SCAN single point with Bader charges (12 atoms, 480 k-points): 17 s on 16 vCPUs (AMD EPYC)."]}}